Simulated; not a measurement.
{"formula": "TiNI", "space_group": "Pmmn", "property": "point defect", "of": {"defect": "interstitial N"}, "method": {"name": "HSE06 supercell at one k-point, with the atoms held where r²SCAN+rVV10 left them after a search in PBEsol, and corrected for its size", "program": "VASP 6.6.1, with our DFT code for the band gap and the permittivities, and pydefect 0.10.1 for the correction", "known_error": "This sort of defect wasn't checked systematically, but donors' levels deeper than 0.1 eV were 0.3 eV from measured ones on average, and anion vacancies' 0.5 eV; those tests had no host whose gap r²SCAN closes."}, "notes": ["Only its likeliest places were calculated, so a lower one may have been missed. Only the nearest neighbours are listed, so longer bonds may be left out."], "caution": "Some of these results are doubtful; see the notes after them.", "values": {"host_band_gap_eV": 0.55, "stable_charges": [1, -1], "further_charges_may_be_stable": true, "transition_levels": [{"charges": "+1/-1", "above_valence_band_eV": 0.12, "below_conduction_band_eV": 0.42}]}, "structure": {"origin_choice": 2, "cell": {"a": 3.521, "b": 3.928, "c": 9.026}, "sites": [["Ti", "2a", 0.25, 0.25, 0.0777], ["N", "2b", 0.25, 0.75, 0.0342], ["I", "2b", 0.25, 0.75, 0.6796]], "relaxed_in": "r²SCAN+rVV10", "starting_structure": "a measured one from the Crystallography Open Database"}, "ground_state": {"method": "r²SCAN+rVV10", "program": "our DFT code", "energy_above_hull_meV_per_atom": 0, "magnetic_order": "none"}, "notes_on_the_results": {"notes": ["Charges from +1 to −3 were calculated, in a supercell of 48 atoms whose images lie 10.6 Å apart. There, at one mean-value k-point, away from Γ, VASP relaxed 15 defect structures with PBEsol, and then, with r²SCAN+rVV10, the best at each charge that the defect held. A relaxation stops, often at its first step in the second functional, once it is predicted to gain under 4 meV more in the first or 8 meV in the second, and that gain is counted. One that runs out of steps may have up to 50 meV left. The size correction (after Kumagai and Oba) uses a static permittivity of 7 to 73 by axis, from our DFT code's perturbation theory with r²SCAN. That functional gives this crystal a direct gap of only 0.07 eV, so the permittivity is a rough one, from a coarse k-mesh that avoids the points of high symmetry.", "VASP then ran HSE06 on three of the defect's structures and on the perfect cell, with the atoms held. Those are the states that were stable in r²SCAN or might become so, and the hybrid hasn't tested any other charge. The valence-band top is the perfect cell's highest level, moved by r²SCAN's step from its k-point to the true top, and the gap of 0.5 eV is HSE06's by our DFT code. Spin–orbit coupling is left out, and may narrow that gap by up to a few tenths of an eV.", "As the Fermi level rises through the gap, the defect's charge goes from +1 to −1. (+1/−1) lies 0.12 eV above the valence-band top and 0.42 eV below the conduction-band bottom. It takes more than one electron at once, but there the charge 0 lies 0.03 eV higher, so near that a negative U isn't shown.", "Counting from the valence-band top, the study from r²SCAN+rVV10's energies, in the same gap, has (+1/−1) at 0.19 eV.", "At a charge of −1, it has 2 Ti at 1.95 Å and 1 I at 1.98 Å, and one I atom has moved 1.0 Å away from it. At a charge of +1, it has 1 N at 1.26 Å.", "At a charge of 0, HSE06 leaves a force of 1.1 eV/Å, net of any in the perfect cell, on an atom of a localised state that misses being stable by 0.03 eV, so that state might gain up to some tenths of an eV by relaxing.", "Not every starting structure settled in the search for a distortion that traps a hole at a charge of −1, so a lower state at a charge of 0 may have been missed.", "The remaining notes are on the crystal's structure and ground state.", "In r²SCAN+rVV10, a gap as narrow as this crystal's is often half the real one, or less."]}, "run_times": {"this_property": ["Our DFT code, r²SCAN single point, 2 runs (6 atoms): 8 s (80 k-points) and 13 s (720 k-points) on 4 vCPUs (AMD EPYC).", "Our DFT code, r²SCAN single point with band energies (6 atoms, 336 k-points, bands at 303 k-points): 7 s on 16 vCPUs (AMD EPYC).", "Our DFT code, r²SCAN single point with band energies, 2 runs (6 atoms, 336 k-points): 9 s (bands at 4 k-points) and 14 s (bands at 15 k-points) on 4 vCPUs (AMD EPYC).", "Our DFT code, HSE06 single point with band energies, 2 runs (6 atoms, 120 k-points): 52 s (bands at 2 k-points) and 69 s (bands at 4 k-points) on 16 vCPUs (AMD EPYC).", "Our DFT code, HSE06 single point (6 atoms, 120 k-points): 35 s on 16 vCPUs (AMD EPYC).", "Our DFT code, r²SCAN single point with band energies (6 atoms, 160 k-points, bands at 4 k-points): 9 s on 4 vCPUs (AMD EPYC).", "Our DFT code, r²SCAN DFPT permittivity and Born charges with their ground state (6 atoms, 64 k-points): 3.2 min on 4 vCPUs (AMD EPYC).", "Our DFT code, r²SCAN DFPT Γ-point phonons with their ground state (6 atoms, 64 k-points): 6.9 min on 4 vCPUs (AMD EPYC).", "pydefect, finite-size charge corrections, 18 runs: 2 to 4 s each on 4 vCPUs, summing to 44 s.", "Its runs, timed or not, include those on the perfect crystal, and the semilocal search for the defect's structures."]}}